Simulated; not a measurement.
{"formula": "CrFePd4", "space_group": "P4/mmm", "property": "relaxed structure and formation energy", "method": {"name": "r²SCAN", "program": "dft", "known_error": "On magnetic metals in our tests, it missed measured formation enthalpies by 0.08 eV per atom and volumes by 2% on average. Its competing phases and elements may have used any of our builds. Put on one zero, their energies agreed within 0.13 meV per atom in nine of ten, but about one magnetic run in fifty ended in another state."}, "notes": ["A learned potential took the relaxation's first steps, and DFT finished it. No distortion of lower symmetry was looked for, except any that an order of spins or orbitals brings, so the crystal may be unstable against one.", "The hull is built from a list of measured and predicted phases of these elements, in the same method. Most of those were relaxed by a learned potential and then loosely by DFT, which in a few left the potential's cell as it was.", "In our tests the cohesive energies of 22 transition metals missed by 0.4 eV per atom on average, and a compound carries its elements' errors in proportion.", "The states at the Fermi level are averaged over about 0.1 eV.", "A label such as Pd1 counts that element's sites, in the structure's order.", "Our list of phases has no other structure of this formula, so none was compared.", "r²SCAN puts the magnetic metals Cr, Fe and Co too low in energy beside many of their compounds, so one that has been made can seem unstable, most of all where that element is among its competing phases. In our tests, the formation energies of CoSb, Co₂P, Zr₂Co, HfCo₂, FeGe, FeSi and Cr₃Si lay about 0.1 to 0.2 eV per atom above measured ones, but those of Pt's alloys with Cr or Fe (CrPt₃, FePt, FePt₃ and Fe₃Pt) lay about as far below.", "r²SCAN can give a metal moments that are too large, or that the real one lacks, and can choose the wrong order."], "structure": {"cell": {"a": 2.756, "c": 11.332}, "sites": [["Cr", "1a", 0, 0, 0], ["Fe", "1d", 0.5, 0.5, 0.5], ["Pd", "2g", 0, 0, 0.3436], ["Pd", "2h", 0.5, 0.5, 0.1625]], "relaxed_in": "r²SCAN", "before_relaxation": {"source": "a calculated one from the Alexandria database", "space_group": "P4/mmm", "cell": {"a": 2.732, "c": 11.459}, "sites": [["Cr", "1a", 0, 0, 0], ["Fe", "1d", 0.5, 0.5, 0.5], ["Pd", "2g", 0, 0, 0.3413], ["Pd", "2h", 0.5, 0.5, 0.156]]}}, "values": {"formation_energy_eV_per_atom": -0.163, "energy_above_hull_meV_per_atom": 7, "cohesive_energy_eV_per_atom": 4.26, "band_gap_eV": 0.0, "states_at_fermi_level_per_eV_per_atom": 0.74, "unenhanced_sommerfeld_coefficient_mJ_per_K2_per_mol_of_atoms": 1.74, "density_g_per_cm3": 10.29, "volume_Å3_per_atom": 14.35, "magnetic_order": "antiferromagnetic", "kind_of_order_is_decided_in_this_method": true, "net_moment_μB_per_formula_unit": 0.0, "dimensions_of_bonding": 3, "is_polar": false, "nearest_neighbours_Å": {"Fe–Pd": 2.63, "Cr–Pd": 2.68}, "neighbours": {"Cr": "8 Pd at 2.68 Å and 4 Cr at 2.76 Å [cuboctahedron]", "Fe": "8 Pd at 2.63 Å and 4 Fe at 2.76 Å [cuboctahedron]", "Pd1": "4 Fe at 2.63 Å and 8 Pd (4 at 2.76 and 4 at 2.83 Å) [cuboctahedron]", "Pd2": "4 Cr at 2.68 Å and 8 Pd (4 at 2.76 and 4 at 2.83 Å) [cuboctahedron]"}, "lowest_mixture_of_other_formulas": [{"formula": "CrFe2Pd6", "space_group": "Fmmm", "share_of_atoms": 0.75, "formation_energy_eV_per_atom": -0.173, "structure_is_from": "Alexandria"}, {"formula": "CrPd2", "space_group": "Immm", "share_of_atoms": 0.25, "formation_energy_eV_per_atom": -0.161, "structure_is_by_analogy": true}], "energy_above_that_mixture_meV_per_atom": 7}, "notes_on_the_results": {"notes": ["The formation energy is relative to antiferromagnetic bcc Cr, ferromagnetic bcc Fe and fcc Pd (ferromagnetic in r²SCAN, unlike the real metal; the moments lower that metal by about 10 meV per Pd atom)."]}, "run_times": {"relaxation_and_ground_state": ["The learned potential PET-OMat, first guess at the structure, which DFT may not use (6 atoms): 12 s on 4 vCPUs (AMD EPYC).", "r²SCAN single point, 9 runs (spin-polarised): from 9 s (6 atoms, 98 k-points) to 45 s (12 atoms, 200 k-points, light settings) on 4 vCPUs (AMD EPYC), summing to 3.4 min.", "r²SCAN single point, 4 runs (spin-polarised): from 17 s (24 atoms, 98 k-points, light settings) to 33 s (24 atoms, 324 k-points) on 16 vCPUs (AMD EPYC), summing to 91 s.", "r²SCAN relaxation, 6 runs (spin-polarised): from 15 s (6 atoms, 484 k-points, 7 steps) to 56 s (24 atoms, 324 k-points, 4 steps) on 16 vCPUs (AMD EPYC), summing to 2.9 min.", "r²SCAN single point with band energies (24 atoms, 324 k-points, bands at 77 k-points, spin-polarised): 74 s on 16 vCPUs (AMD EPYC).", "Together these used 1.7 vCPU-hours."]}}